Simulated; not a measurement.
{"formula": "ZrCoRu2C", "space_group": "P4/mmm", "property": "relaxed structure and formation energy", "method": {"name": "r²SCAN", "program": "dft", "known_error": "On magnetic metals in our tests, it missed measured formation enthalpies by 0.08 eV per atom and volumes by 2% on average. Its competing phases and elements may have used any of our builds. Put on one zero, their energies agreed within 0.13 meV per atom in nine of ten, but about one magnetic run in fifty ended in another state."}, "notes": ["A learned potential took the relaxation's first steps, and DFT finished it. No distortion of lower symmetry was looked for, except any that an order of spins or orbitals brings, so the crystal may be unstable against one.", "The hull is built from a list of measured and predicted phases of these elements, in the same method. Most of those were relaxed by a learned potential and then loosely by DFT, which in a few left the potential's cell as it was.", "In our tests the cohesive energies of 22 transition metals missed by 0.4 eV per atom on average, and a compound carries its elements' errors in proportion.", "The states at the Fermi level are averaged over about 0.1 eV.", "Our list of phases has no other structure of this formula, so none was compared.", "r²SCAN puts the magnetic metals Cr, Fe and Co too low in energy beside many of their compounds, so one that has been made can seem unstable, most of all where that element is among its competing phases. In our tests, the formation energies of CoSb, Co₂P, Zr₂Co, HfCo₂, FeGe, FeSi and Cr₃Si lay about 0.1 to 0.2 eV per atom above measured ones, but those of Pt's alloys with Cr or Fe (CrPt₃, FePt, FePt₃ and Fe₃Pt) lay about as far below.", "r²SCAN can give a metal moments that are too large, or that the real one lacks, and can choose the wrong order."], "structure": {"cell": {"a": 4.081, "c": 3.854}, "sites": [["Zr", "1a", 0, 0, 0], ["Co", "1c", 0.5, 0.5, 0], ["Ru", "2e", 0, 0.5, 0.5], ["C", "1d", 0.5, 0.5, 0.5]], "relaxed_in": "r²SCAN", "before_relaxation": {"source": "a calculated one from the Alexandria database", "space_group": "P4/mmm", "cell": {"a": 4.112, "c": 3.87}, "sites": [["Zr", "1a", 0, 0, 0], ["Co", "1c", 0.5, 0.5, 0], ["Ru", "2e", 0, 0.5, 0.5], ["C", "1d", 0.5, 0.5, 0.5]]}}, "values": {"formation_energy_eV_per_atom": -0.275, "energy_above_hull_meV_per_atom": 126, "cohesive_energy_eV_per_atom": 6.4, "band_gap_eV": 0.0, "states_at_fermi_level_per_eV_per_atom": 0.27, "unenhanced_sommerfeld_coefficient_mJ_per_K2_per_mol_of_atoms": 0.63, "density_g_per_cm3": 9.42, "volume_Å3_per_atom": 12.84, "magnetic_order": "ferromagnetic", "kind_of_order_is_decided_in_this_method": true, "net_moment_μB_per_formula_unit": 1.16, "dimensions_of_bonding": 3, "is_polar": false, "nearest_neighbours_Å": {"Co–C": 1.93, "Ru–C": 2.04, "Zr–Ru": 2.81}, "neighbours": {"Zr": "8 Ru at 2.81 Å and 4 Co at 2.89 Å [cuboctahedron]", "Co": "2 C at 1.93 Å (180° apart), 8 Ru at 2.81 Å and 4 Zr at 2.89 Å", "Ru": "2 C at 2.04 Å (180° apart), 4 Zr at 2.81 Å, 4 Co at 2.81 Å and 4 Ru at 2.89 Å", "C": "2 Co at 1.93 Å and 4 Ru at 2.04 Å [CCo₂Ru₄ octahedron]"}, "shortest_distances_of_other_pairs_Å": {"Zr–Zr": 3.85, "Co–Co": 3.85}, "lowest_mixture_of_other_formulas": [{"formula": "ZrC", "space_group": "Fm-3m", "share_of_atoms": 0.4, "formation_energy_eV_per_atom": -1.003, "structure_is_from": "the Materials Project"}, {"formula": "Ru", "share_of_atoms": 0.4}, {"formula": "Co", "share_of_atoms": 0.2}], "energy_above_that_mixture_meV_per_atom": 126}, "notes_on_the_results": {"notes": ["The formation energy is relative to ω-Zr (lower in r²SCAN than its usual form), ferromagnetic fcc Co (lower in r²SCAN than its usual form), hcp Ru and graphite.", "Its electrons could fill whole bands, but these overlap the next by at least 1.40 eV."]}, "run_times": {"relaxation_and_ground_state": ["The learned potential PET-OMat, first guess at the structure, which DFT may not use (5 atoms): 9 s on 4 vCPUs (AMD EPYC).", "r²SCAN single point, 12 runs: from 7 s (5 atoms, 686 k-points, light settings) to 50 s (10 atoms, 360 k-points, spin-polarised, light settings) on 4 vCPUs (Intel Xeon), summing to 4.8 min.", "r²SCAN single point, 2 runs (spin-polarised): 10 s (10 atoms, 686 k-points) and 13 s (20 atoms, 192 k-points, light settings) on 16 vCPUs (AMD EPYC).", "r²SCAN relaxation (5 atoms, 588 k-points, spin-polarised, 5 steps): 23 s on 4 vCPUs (Intel Xeon).", "r²SCAN relaxation (10 atoms, 300 k-points, spin-polarised, 4 steps): 9 s on 16 vCPUs (AMD EPYC).", "r²SCAN single point with band energies (5 atoms, 1,296 k-points, bands at 307 k-points, spin-polarised): 5 s on 16 vCPUs (AMD EPYC).", "Together these used 31 vCPU-minutes."]}}